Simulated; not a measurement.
{"formula": "Sc7As2Te2", "space_group": "Imm2", "property": "Bader charges", "method": {"name": "r²SCAN, with Bader's analysis of the density", "program": "our DFT code", "known_error": "In our tests on over 100 crystals, our DFT code's and VASP's mean charges of an element differed by 0.01 e in the median, and by about 0.3 e at most, in perchlorates, where our DFT code's match a calculation with all the electrons."}, "notes": ["Sites are numbered by element in the order of the structure's list, and are given only where an element's atoms differ by 0.05 e or more.", "A Bader charge is not an oxidation state: in a salt it's usually smaller, and in an alloy it also counts how the atoms share the space.", "Our own script averages the atoms' charges, and gives any maximum of the density on a bond between two like atoms of a non-metal or metalloid to those atoms.", "Electrons between the atoms, as in an electride, count as an atom's unless the density has a maximum there.", "The values leave out spin–orbit coupling."], "values": {"mean_charges_e": {"Sc": 1.12, "As": -2.23, "Te": -1.7}, "charges_of_unlike_sites_e": {"Sc1": 1.19, "Sc2": 1.11, "Sc3": 0.92, "Sc4": 1.31, "Te1": -1.61, "Te2": -1.8}, "mean_basin_volumes_Å3": {"Sc": 15.4, "As": 31.1, "Te": 36.7}}, "structure": {"cell": {"a": 3.869, "b": 14.365, "c": 8.75}, "sites": [["Sc", "2a", 0, 0, 0], ["Sc", "4d", 0, 0.1259, 0.4087], ["Sc", "4d", 0, 0.3182, 0.6157], ["Sc", "4d", 0, 0.3434, 0.2389], ["As", "4d", 0, 0.243, 0.9218], ["Te", "2a", 0, 0, 0.6688], ["Te", "2b", 0, 0.5, 0.7595]], "relaxed_in": "r²SCAN", "starting_structure": "a calculated one from the Alexandria database"}, "ground_state": {"method": "r²SCAN", "program": "our DFT code", "energy_above_hull_meV_per_atom": 59, "magnetic_order": "none"}, "run_times": {"this_property": ["Our DFT code, r²SCAN single point with Bader charges (11 atoms, 400 k-points): 18 s on 16 vCPUs (AMD EPYC)."]}}